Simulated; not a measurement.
{"material": "GaN with Lu on 8.33% of the cation sites, stress-free", "series": ["GaN with 4 X on cation sites, in a cell of 48 formula units, stress-free: the element X changes", "Wurtzites with 4 Lu on cation sites, in a cell of 48 formula units, stress-free: the host changes", "GaN with n Lu on cation sites, in a cell of 48 formula units, stress-free: the number n changes"], "method": "Plane-wave PAW DFT in our DFT code, with static nuclei, in a neutral periodic cell of 48 formula units, Ga44Lu4N48. Structures were searched with the learned potential PET-MAD, which also proposed the steps, and relaxed on r²SCAN+rVV10's forces at the k-point (¼, ¼, ¼). Values in r²SCAN, PBEsol and LDA are each relaxed again in that functional, on its own lattice, and HSE06's are single points on the r²SCAN+rVV10 structures. Energies, gaps and charges are taken on four k-points that include Γ, after a search for lower electronic states, which also tries spin in the main method, and in the others if the gap is narrow. A gap is between the last filled and the first empty level there, a defect's included. The smooth cutoff is centred at 570 eV, or 510 eV in HSE06. The cell's size and c/a are free, and it keeps its hexagonal shape. The cations are in one fixed quasi-random arrangement. Coordinations are Hoppe's effective ones, with their weighted bond lengths. The dopants' and vacancies' sites aren't searched again in the reversed state, so it can differ in energy. Uniform reversal is a climbing elastic band on which the columns of atoms along c are held in step. The atoms are otherwise free. A barrier is its top over the starting state. That top wasn't tested for a second unstable direction, so a lower way may lie beside it. The polarisation is half the charge that a reversal moves along c, by Berry phases. Those phases, and the images' and the reversed state's energies, are at (¼, ¼, ¼). The steepest slope is the field along c at which the band's own path would run downhill throughout. Nothing is relaxed in a field, so it only estimates the intrinsic coercive field. Real films switch by nuclei and moving walls, at lower fields. The free path holds no atoms, and its barrier depends on the cell's size. It was searched with PET-MAD, on which its way between the saddles rests. The other methods have only the saddle that is highest in the main one.", "known_errors": ["The checks against measurements give mean differences, for r²SCAN+rVV10 unless another method is named. Our marks were set beforehand. A value's is in brackets, and changes between compositions or stresses have to be within 50% of their size, with 80% going the right way.", "The polarisation, against the remanent one of AlScN, AlBN, AlYN, AlGdN, GaScN and ZnMgO films: 7% off on 15 values (mark 10%); the changes are 37% off; 6 of 6 go the right way. This met our marks.", "The steepest slope of a uniform reversal's energy against its polarisation, in stress-free cells, against alloy films' coercive fields: 4.0 times as large on 9 values (mark 50%). This missed our marks. In clamped AlScN it's 6 times. Films switch by nuclei and moving walls.", "That slope's relative changes, against those of coercive fields: the changes are 39% off; 12 of 14 go the right way. This met our marks.", "Barriers have no measured values. Other dopants weren't checked, nor the effects of vacancies.", "VASP's r²SCAN+rVV10 differs by 1% on 6 barriers (of 228 meV per formula unit on average).", "In undoped crystals, on 24 barriers (of 409 meV per formula unit on average), the differences from the RPA are 3% for r²SCAN+rVV10, 4% for r²SCAN, 8% for PBEsol, 4% for LDA and 2% for HSE06.", "The free path is searched twice, the second time harder, and the lower sound one is kept. ", "Our DFT code warns that the Berry phases' mesh is coarse, but 2×2×4 k-points changed 7 polarisations by 0.2% at most.", "Another quasi-random arrangement of the dopants changed 12 uniform barriers by 4% on average, and 19 meV per formula unit at most."], "starting_state": {"r²SCAN+rVV10": {"a_A": 3.221, "c_A": 5.204, "c_over_a": 1.616, "mean_u": 0.3788, "least_and_most_buckling_of_a_column_A": [0.52, 0.67], "volume_per_cation_site_A3": 23.38, "by_element": {"Ga": {"coordination": 4.0, "bond_A": 1.951, "bader_charge_e": 1.66}, "Lu": {"coordination": 4.0, "bond_A": 2.145, "bader_charge_e": 1.96}, "N": {"coordination": 3.9, "bond_A": 1.959, "bader_charge_e": -1.68}}}, "gap_eV": {"r²SCAN+rVV10": 2.41, "HSE06": 3.27}}, "uniform_reversal": {"by the layered hexagonal structure": {"motion": "Each buckled layer flattens, and buckles the other way.", "barrier_meV_per_formula_unit": {"r²SCAN+rVV10": 415.9, "r²SCAN": 422.9, "PBEsol": 393.9, "LDA": 408.4, "HSE06": 418.7}, "polarisation_uC_per_cm2": {"r²SCAN+rVV10": 128.7, "r²SCAN": 128.2, "PBEsol": 128.5, "LDA": 131.2}, "steepest_slope_as_a_field_there_and_back_MV_per_cm": {"r²SCAN+rVV10": [36.0, 36.0], "r²SCAN": [35.4, 35.4], "PBEsol": [34.5, 34.6], "LDA": [35.9, 36.0]}, "reversed_state's_energy_meV_per_formula_unit": {"r²SCAN+rVV10": 0.1, "r²SCAN": 0.1, "PBEsol": 0.0, "LDA": 0.0}, "r²SCAN+rVV10": {"anions'_mean_travel_against_the_cations_A": 1.262, "effective_charge_of_an_anion_over_that_travel_e": -2.98, "images": {"charge_switched_uC_per_cm2": [0.0, 6.5, 17.2, 34.7, 60.6, 93.0, 128.8, 164.5, 196.9, 222.8, 240.3, 250.9, 257.5], "energy_meV_per_formula_unit": [0.0, 19.1, 74.3, 161.0, 272.8, 374.7, 416.3, 374.8, 273.0, 161.1, 74.4, 19.2, 0.1], "largest_force_left_eV_per_A": 0.05}}, "top": {"r²SCAN+rVV10": {"a_A": 3.355, "c_A": 4.686, "c_over_a": 1.397, "mean_u": 0.5, "least_and_most_buckling_of_a_column_A": [-0.01, 0.0], "volume_per_cation_site_A3": 22.84, "by_element": {"Ga": {"coordination": 3.6, "bond_A": 1.952, "bader_charge_e": 1.69}, "Lu": {"coordination": 4.6, "bond_A": 2.182, "bader_charge_e": 1.97}, "N": {"coordination": 3.6, "bond_A": 1.963, "bader_charge_e": -1.72}}}, "gap_eV": {"r²SCAN+rVV10": 1.78, "HSE06": 2.61}}}}, "lowest_free_path_found": {"search": "PET-MAD relaxed 10 paths, towards 1 reversed state. The one that was kept, by its r²SCAN+rVV10 top, began as the route by the layered hexagonal structure, taken by single columns. It has 19 high summits in PET-MAD, of which r²SCAN+rVV10 refined 1.", "barrier_meV_per_formula_unit": {"r²SCAN+rVV10": 105.4, "r²SCAN": 99.3, "PBEsol": 98.5, "LDA": 105.7, "HSE06": 95.0}, "r²SCAN+rVV10": {"barrier_eV_per_cell": 5.06, "barrier_over_the_lowest_uniform_one": 0.25, "columns_at_the_top": {"under a fifth of the way": 15, "on their way": 1, "over four fifths of the way": 8}}, "top": {"r²SCAN+rVV10": {"a_A": 3.234, "c_A": 5.286, "c_over_a": 1.635, "mean_u": 0.4628, "least_and_most_buckling_of_a_column_A": [-0.7, 0.69], "volume_per_cation_site_A3": 23.94, "by_element": {"Ga": {"coordination": 3.9, "bond_A": 1.946, "bader_charge_e": 1.66}, "Lu": {"coordination": 4.0, "bond_A": 2.15, "bader_charge_e": 1.97}, "N": {"coordination": 3.8, "bond_A": 1.955, "bader_charge_e": -1.69}}}, "gap_eV": {"r²SCAN+rVV10": 2.18, "HSE06": 3.04}}}, "changes": {"from": "GaN, stress-free", "the barrier to uniform reversal by the layered hexagonal structure, in meV per formula unit": {"r²SCAN+rVV10": -74.3, "r²SCAN": -72.5, "PBEsol": -74.2, "LDA": -78.6, "HSE06": -71.0, "methods_agree_on_the_sign": "yes"}, "the barrier on the lowest free path found, in meV per formula unit": {"r²SCAN+rVV10": -20.8, "r²SCAN": -20.7, "PBEsol": -20.0, "LDA": -20.9, "HSE06": -21.4, "methods_agree_on_the_sign": "yes"}, "the polarisation that reverses by the layered hexagonal structure, in μC/cm²": {"r²SCAN+rVV10": -5.5, "r²SCAN": -5.3, "PBEsol": -5.2, "LDA": -5.4, "methods_agree_on_the_sign": "yes"}}, "r²SCAN+rVV10_structure_at_the_top_by_the_layered_hexagonal_structure": {"cell_A": [[10.064, 0.0, 0.0], [0.0, 11.621, 0.0], [0.0, 0.0, 9.373]], "fractional_positions": {"Ga": "0.0007 0.0016 0.9695; 0.1662 0.2510 0.9688; 0.0017 0.1672 0.2168; 0.1631 0.4169 0.2156; 0.9938 0.0010 0.4698; 0.1603 0.2516 0.4702; 0.9998 0.1675 0.7227; 0.1620 0.4176 0.7216; 0.9996 0.4999 0.9705; 0.1652 0.7505 0.9678; 0.0031 0.6667 0.2165; 0.1632 0.9161 0.2162; 0.9921 0.4991 0.4683; 0.1585 0.7516 0.4708; 0.9993 0.6652 0.7228; 0.1617 0.9163 0.7228; 0.3318 0.9997 0.9692; 0.5002 0.2450 0.9711; 0.3303 0.1688 0.2170; 0.5005 0.4101 0.2175; 0.5053 0.2476 0.4697; 0.3306 0.1638 0.7229; 0.3314 0.5017 0.9700; 0.4985 0.7517 0.9664; 0.3293 0.6721 0.2158; 0.4985 0.9210 0.2156; 0.5040 0.7529 0.4733; 0.3295 0.6725 0.7215; 0.5028 0.9167 0.7235; 0.6681 0.9990 0.9707; 0.8338 0.2484 0.9699; 0.6680 0.1648 0.2173; 0.8354 0.4100 0.2157; 0.6736 0.9988 0.4690; 0.8334 0.2484 0.4699; 0.6703 0.1599 0.7227; 0.8384 0.4155 0.7241; 0.6702 0.4987 0.9707; 0.8365 0.7518 0.9693; 0.8380 0.9206 0.2159; 0.6734 0.4975 0.4705; 0.8365 0.7517 0.4707; 0.6720 0.6704 0.7222; 0.8362 0.9169 0.7238", "Lu": "0.3318 0.0000 0.4700; 0.5038 0.4137 0.7255; 0.3295 0.5036 0.4642; 0.6671 0.6668 0.2187", "N": "0.0015 0.0041 0.2127; 0.1652 0.2508 0.2142; 0.9989 0.1646 0.4746; 0.1476 0.4121 0.4629; 0.9998 0.0017 0.7266; 0.1667 0.2516 0.7248; 0.9998 0.1680 0.9649; 0.1671 0.4174 0.9750; 0.9970 0.5011 0.2125; 0.1645 0.7501 0.2136; 0.9984 0.6627 0.4740; 0.1473 0.9118 0.4659; 0.0001 0.4995 0.7263; 0.1628 0.7524 0.7251; 0.9992 0.6663 0.9653; 0.1664 0.9169 0.9731; 0.3309 0.0022 0.2186; 0.4988 0.2455 0.2150; 0.3315 0.1835 0.4704; 0.5144 0.4110 0.4714; 0.3299 0.9966 0.7208; 0.5021 0.2307 0.7251; 0.3314 0.1655 0.9694; 0.4986 0.4153 0.9706; 0.3346 0.5016 0.2176; 0.4862 0.7596 0.2145; 0.3317 0.6869 0.4710; 0.5175 0.9134 0.4746; 0.3201 0.5074 0.7181; 0.5016 0.7492 0.7251; 0.3325 0.6674 0.9672; 0.4989 0.9186 0.9645; 0.6676 0.9983 0.2125; 0.8360 0.2458 0.2225; 0.6687 0.1630 0.4647; 0.8333 0.4137 0.4692; 0.6709 0.9968 0.7273; 0.8318 0.2492 0.7173; 0.6689 0.1659 0.9752; 0.8352 0.4133 0.9706; 0.6677 0.4837 0.2132; 0.8493 0.7584 0.2232; 0.6683 0.6644 0.4711; 0.8342 0.9169 0.4694; 0.6841 0.5080 0.7274; 0.8364 0.7529 0.7167; 0.6685 0.6684 0.9694; 0.8351 0.9165 0.9703"}}, "run_times": ["one route's r²SCAN+rVV10 relaxations and elastic bands in our DFT code, with starts and steps from PET-MAD (96 atoms): 802 s on 4 vCPUs (AMD EPYC).", "a search for paths with PET-MAD, and its r²SCAN+rVV10 saddles in our DFT code, 2 runs (96 atoms): 1,482 to 3,811 s each on 16 vCPUs (AMD EPYC).", "r²SCAN+rVV10 single points in our DFT code, with a search for lower electronic states and Bader charges (96 atoms): 352 s on 16 vCPUs (AMD EPYC).", "the phases, bands and saddle relaxed again in r²SCAN, in our DFT code, with steps from PET-MAD (96 atoms): 539 s on 8 vCPUs (AMD EPYC).", "r²SCAN single points in our DFT code, with a search for lower electronic states (96 atoms): 80 s on 16 vCPUs (Intel Xeon).", "the phases, bands and saddle relaxed again in PBEsol, in our DFT code, with steps from PET-MAD (96 atoms): 474 s on 8 vCPUs (AMD EPYC).", "PBEsol single points in our DFT code, with a search for lower electronic states (96 atoms): 129 s on 16 vCPUs (AMD EPYC).", "the phases, bands and saddle relaxed again in LDA, in our DFT code, with steps from PET-MAD (96 atoms): 425 s on 8 vCPUs (AMD EPYC).", "LDA single points in our DFT code, with a search for lower electronic states (96 atoms): 110 s on 16 vCPUs (AMD EPYC).", "HSE06 single points in our DFT code, with a search for lower electronic states (96 atoms): 97 s on one H200.", "r²SCAN+rVV10 single points in our DFT code, with a search for lower electronic states and Berry phases (96 atoms): 86 s on 16 vCPUs (AMD EPYC).", "r²SCAN single points in our DFT code, with a search for lower electronic states and Berry phases (96 atoms): 111 s on 16 vCPUs (AMD EPYC).", "PBEsol single points in our DFT code, with a search for lower electronic states and Berry phases (96 atoms): 92 s on 16 vCPUs (AMD EPYC).", "LDA single points in our DFT code, with a search for lower electronic states and Berry phases (96 atoms): 89 s on 16 vCPUs (AMD EPYC)."]}